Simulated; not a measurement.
{"material": "TaGe₂ on ZnO(10-10)", "family": "contacts to zinc oxide and gallium oxide", "design": {"semiconductor": "ZnO", "face": "(10-10)", "contact": "TaGe2"}, "name": "TaGe₂ on ZnO(10-10)", "semiconductor": "ZnO", "semiconductor_face": "(10-10)", "contact": "TaGe2", "contact_structure": "CrSi₂ type", "contact_space_group": "P6_222", "spin": "none, so any magnetic order is left out", "terminating_element": null, "segregated_element": null, "method": "Periodic cells of alternating semiconductor and contact, each with two interfaces and its own orientation of the contact, which takes the strain. The learned potential PET-MAD chose each cell's endings and arrangement. Our DFT code then relaxed all but the semiconductor's middle in r²SCAN (PAW, 480 eV). A barrier joins r²SCAN's Fermi level to the bulk's HSE06 band edges through the electrostatic potential in that middle, with spin–orbit coupling in the valence edge. It and the interface energy are means of the cell's two interfaces. The interface energy is against the bulk semiconductor and the strained contact, whose strain energy is the learned potential's, at the chemical potentials given, which are in the middle of any range that is left free, and against the pure element for any added atoms. That with no reservoir has each cell at the potentials that favour it least, of those that the two crystals allow. A relaxation has settled once its forces are under 0.12 eV/Å and the next step promises under 0.03 eV, or once they are under 0.35 eV/Å and two steps have gained under 0.03 eV.", "check_against_measurements": {"summary": "This method failed its comparison with measurements on such contacts. Against published electron barriers of 28 contacts on ZnO and β-Ga₂O₃, it was 0.57 eV off (root mean square), and 0.28 eV too low on average. The difference between two contacts was 0.75 eV off, which is worse than the 0.25 eV of predicting none, as it makes barriers vary with the metal far more than measured ones do. Compounds and interface energies are unchecked. That comparison came before the search was made to favour stoichiometric faces, and a rerun of most of its cases was still worse than predicting none. The calculated gaps of ZnO and β-Ga₂O₃ are only 2.50 and 4.19 eV, against a measured 3.35 (as quoted in Allen's thesis, University of Canterbury, 2008) and 4.88 (as quoted by Mock et al., Physical Review B 96, 245205, 2017), so hole barriers are probably too low. So these values are this method's, and aren't known to be a real contact's.", "properties": {}}, "notes": ["every interface is clean and at 0 K; the search lets the outer 3 to 4 Å of each crystal mix, which for a reactive metal can take up most or all of the contact, as that may be only 11 Å thick", "the search is short and can miss the lowest arrangement, and the barriers have no image lowering or band bending", "the k-mesh is shifted to leave out the zone's centre, so states at a band's very edge aren't sampled; a negative barrier means that the Fermi level lies in the band, and its size is rough", "VASP supplied the band edges' small steps from the k-mesh to the true extrema, and the spin–orbit shift", "in choosing the cells, any more or less O than a stoichiometric face has was priced at whichever end of the semiconductor's range of chemical potentials favours it least"], "caution": "Some of these results are doubtful; see the notes after them.", "electron_barrier_eV": -0.03, "hole_barrier_eV": 2.53, "hse06_band_gap_eV": 2.5, "interface_energy_J_per_m2": 0.13, "interface_energy_with_no_reservoir_J_per_m2": 1.04, "values_are": "means over the cells", "cells_without_a_result": 0, "barrier_standard_error_eV": 0.27, "barrier_standard_error_is": "from the 0.27 eV by which such a contact's cells usually scatter", "chemical_potentials_against_the_elements_eV": {"Zn": -1.64, "O": -1.64, "Ta": -0.3, "Ge": -0.15}, "cells": [{"contact_face": "(10-10)", "contact_strains_percent": [5.1, -4.0], "area_angstrom2": 33.8, "formula": "Ge18O38Ta11Zn36", "electron_barrier_eV": -0.03, "hole_barrier_eV": 2.53, "interface_energy_J_per_m2": 0.13, "k_mesh": [6, 4, 1], "largest_force_eV_per_angstrom": 0.099, "relaxation_settled": true, "thickest_mixed_layer_angstrom": 1.5, "contact_atoms": 29, "contact_atoms_over_3.6_angstrom_from_the_semiconductors": 17, "structure_from_the_learned_potential": {"lattice_angstrom": [[0.0, 5.226, 0.0], [-6.478, 0.0, 0.0], [-0.777, -1.42, 41.077]], "species": ["Ge", "Ta", "Ta", "Ge", "Ge", "O", "Ge", "Ta", "O", "Zn", "Zn", "O", "O", "O", "Zn", "O", "Zn", "O", "Zn", "O", "Zn", "O", "Zn", "O", "Zn", "O", "O", "Zn", "Zn", "Zn", "O", "Zn", "O", "Zn", "O", "Zn", "O", "Zn", "O", "Zn", "O", "Zn", "O", "Zn", "O", "Zn", "O", "Zn", "O", "Zn", "O", "Zn", "O", "Zn", "O", "Zn", "O", "Zn", "O", "Zn", "O", "Zn", "Zn", "O", "O", "O", "Zn", "O", "Zn", "Zn", "Zn", "O", "O", "O", "Zn", "Zn", "O", "Zn", "O", "Zn", "O", "Ta", "Ta", "Ge", "Ge", "Ge", "Ta", "Ta", "Ge", "Ge", "Ge", "Ta", "Ge", "Ge", "Ge", "Ta", "Ta", "Ge", "Ge", "Ge", "Ta", "Ge", "Ge"], "cartesian_positions_angstrom": [[-0.238, 0.155, -17.19], [-2.297, 3.943, -16.467], [-4.542, 1.32, -16.196], [-0.196, 2.692, -15.779], [-2.055, 0.882, -14.897], [-5.281, 0.264, -14.66], [-3.348, 2.938, -14.229], [-6.372, 5.22, -13.143], [-6.476, 3.4, -12.789], [-1.808, 2.602, -12.176], [-4.664, 2.626, -12.153], [-1.352, 0.673, -12.069], [-5.07, 0.677, -11.982], [-1.658, 3.209, -10.318], [-1.61, 5.185, -10.236], [-4.832, 3.202, -10.299], [-4.858, 5.168, -10.138], [-3.22, 0.599, -9.336], [-0.013, 2.576, -9.378], [-0.01, 0.599, -9.295], [-3.233, 2.578, -9.304], [-0.002, 3.219, -7.516], [-3.233, 5.208, -7.43], [-3.239, 3.229, -7.474], [-0.006, 5.199, -7.419], [-4.856, 0.622, -6.537], [-1.622, 0.625, -6.527], [-4.869, 2.602, -6.537], [-1.61, 2.604, -6.534], [-4.858, 0.002, -4.652], [-4.86, 3.247, -4.685], [-1.62, 0.001, -4.646], [-1.618, 3.247, -4.683], [0.0, 2.62, -3.74], [0.0, 0.64, -3.74], [-3.239, 2.62, -3.74], [-3.239, 0.64, -3.74], [-3.239, 0.008, -1.87], [-3.239, 3.253, -1.87], [0.0, 0.008, -1.87], [0.0, 3.253, -1.87], [-4.858, 2.62, -0.935], [-4.858, 0.64, -0.935], [-1.619, 2.62, -0.935], [-1.619, 0.64, -0.935], [-1.619, 0.008, 0.935], [-1.619, 3.253, 0.935], [-4.858, 0.008, 0.935], [-4.858, 3.253, 0.935], [-3.239, 2.62, 1.87], [-3.239, 0.64, 1.87], [0.0, 2.62, 1.87], [0.0, 0.64, 1.87], [0.0, 0.008, 3.74], [0.0, 3.253, 3.74], [-3.239, 0.008, 3.74], [-3.239, 3.253, 3.74], [-1.618, 2.617, 4.656], [-1.622, 0.636, 4.681], [-4.859, 2.622, 4.658], [-4.858, 0.643, 4.668], [-4.854, 5.215, 6.504], [-1.635, 5.218, 6.532], [-1.605, 3.238, 6.543], [-4.854, 3.236, 6.554], [-6.473, 0.631, 7.444], [-3.224, 2.584, 7.435], [-3.258, 0.605, 7.484], [-6.473, 2.609, 7.465], [-6.427, 5.2, 9.26], [-3.32, 5.177, 9.334], [-3.171, 3.202, 9.318], [-6.469, 3.222, 9.396], [-1.633, 0.538, 10.144], [-1.605, 2.507, 10.25], [-4.806, 2.638, 10.243], [-4.892, 0.69, 10.296], [-1.288, 5.129, 11.906], [-4.356, 3.654, 11.88], [-5.342, 0.236, 12.212], [-1.59, 2.703, 12.337], [-3.13, 3.494, 13.316], [-1.028, 1.346, 14.01], [-3.586, 0.814, 14.038], [-5.376, 2.654, 14.582], [-1.084, 4.02, 15.227], [-5.327, 5.294, 15.988], [-3.146, 2.528, 16.134], [-1.0, 1.266, 16.762], [-5.359, 2.603, 17.455], [-3.157, 5.155, 17.361], [-1.037, 3.882, 18.157], [-3.191, 2.564, 18.914], [-5.319, 5.214, 18.842], [-1.02, 1.25, 19.63], [-3.163, 5.167, 20.312], [-5.357, 2.559, 20.357], [-1.021, 3.861, 21.095], [-5.318, 5.186, 21.78], [-3.226, 2.562, 21.838], [-1.016, 1.242, 22.436], [-3.192, 5.177, 23.288], [-5.382, 2.491, 23.463]]}, "structure_relaxed_in_r2scan": {"lattice_angstrom": [[0.0, 5.226, 0.0], [-6.478, 0.0, 0.0], [-0.764, -1.523, 41.002]], "species": ["Ge", "Ta", "Ta", "Ge", "Ge", "O", "Ge", "Ta", "O", "Zn", "Zn", "O", "O", "O", "Zn", "O", "Zn", "O", "Zn", "O", "Zn", "O", "Zn", "O", "Zn", "O", "O", "Zn", "Zn", "Zn", "O", "Zn", "O", "Zn", "O", "Zn", "O", "Zn", "O", "Zn", "O", "Zn", "O", "Zn", "O", "Zn", "O", "Zn", "O", "Zn", "O", "Zn", "O", "Zn", "O", "Zn", "O", "Zn", "O", "Zn", "O", "Zn", "Zn", "O", "O", "O", "Zn", "O", "Zn", "Zn", "Zn", "O", "O", "O", "Zn", "Zn", "O", "Zn", "O", "Zn", "O", "Ta", "Ta", "Ge", "Ge", "Ge", "Ta", "Ta", "Ge", "Ge", "Ge", "Ta", "Ge", "Ge", "Ge", "Ta", "Ta", "Ge", "Ge", "Ge", "Ta", "Ge", "Ge"], "cartesian_positions_angstrom": [[-0.221, 0.2, -17.229], [-2.304, 4.053, -16.43], [-4.563, 1.432, -16.205], [-0.255, 2.73, -15.76], [-2.107, 0.924, -14.834], [-5.311, 0.291, -14.673], [-3.376, 2.966, -14.23], [-6.358, 5.239, -13.151], [-6.465, 3.42, -12.763], [-1.793, 2.604, -12.232], [-4.658, 2.641, -12.174], [-1.328, 0.69, -12.039], [-5.036, 0.686, -11.989], [-1.658, 3.201, -10.328], [-1.605, 5.173, -10.253], [-4.829, 3.203, -10.289], [-4.855, 5.171, -10.174], [-3.217, 0.594, -9.329], [-0.015, 2.571, -9.408], [-0.003, 0.599, -9.285], [-3.228, 2.575, -9.324], [-0.003, 3.213, -7.513], [-3.231, 5.202, -7.45], [-3.238, 3.222, -7.467], [-0.002, 5.194, -7.436], [-4.852, 0.616, -6.531], [-1.62, 0.618, -6.522], [-4.87, 2.596, -6.551], [-1.608, 2.597, -6.545], [-4.857, -0.002, -4.663], [-4.86, 3.243, -4.68], [-1.62, -0.003, -4.658], [-1.618, 3.243, -4.677], [0.0, 2.62, -3.74], [0.0, 0.64, -3.74], [-3.239, 2.62, -3.74], [-3.239, 0.64, -3.74], [-3.239, 0.008, -1.87], [-3.239, 3.253, -1.87], [0.0, 0.008, -1.87], [0.0, 3.253, -1.87], [-4.858, 2.62, -0.935], [-4.858, 0.64, -0.935], [-1.619, 2.62, -0.935], [-1.619, 0.64, -0.935], [-1.619, 0.008, 0.935], [-1.619, 3.253, 0.935], [-4.858, 0.008, 0.935], [-4.858, 3.253, 0.935], [-3.239, 2.62, 1.87], [-3.239, 0.64, 1.87], [0.0, 2.62, 1.87], [0.0, 0.64, 1.87], [0.0, 0.008, 3.74], [0.0, 3.253, 3.74], [-3.239, 0.008, 3.74], [-3.239, 3.253, 3.74], [-1.617, 2.613, 4.67], [-1.621, 0.632, 4.677], [-4.859, 2.619, 4.675], [-4.858, 0.639, 4.663], [-4.854, 5.213, 6.519], [-1.634, 5.212, 6.547], [-1.607, 3.231, 6.543], [-4.857, 3.231, 6.554], [-6.473, 0.623, 7.445], [-3.226, 2.579, 7.465], [-3.255, 0.601, 7.48], [-6.476, 2.603, 7.493], [-6.435, 5.205, 9.289], [-3.323, 5.177, 9.364], [-3.174, 3.2, 9.328], [-6.485, 3.22, 9.392], [-1.636, 0.512, 10.165], [-1.615, 2.476, 10.287], [-4.82, 2.661, 10.281], [-4.893, 0.716, 10.282], [-1.254, 5.028, 11.934], [-4.398, 3.713, 11.884], [-5.341, 0.326, 12.242], [-1.597, 2.778, 12.299], [-3.176, 3.55, 13.311], [-1.024, 1.396, 13.945], [-3.552, 0.832, 14.06], [-5.385, 2.653, 14.604], [-1.074, 4.08, 15.176], [-5.334, 5.315, 15.986], [-3.136, 2.591, 16.115], [-1.008, 1.31, 16.737], [-5.347, 2.529, 17.481], [-3.151, 5.24, 17.358], [-1.023, 3.907, 18.116], [-3.174, 2.564, 18.872], [-5.316, 5.243, 18.809], [-1.005, 1.274, 19.541], [-3.145, 5.201, 20.277], [-5.354, 2.555, 20.346], [-1.019, 3.882, 21.076], [-5.292, 5.12, 21.797], [-3.208, 2.619, 21.803], [-1.0, 1.266, 22.32], [-3.157, 5.151, 23.249], [-5.358, 2.52, 23.378]]}}], "notes_on_the_results": {"notes": ["in cell 1 one or more of the contact's atoms have at least four O neighbours, as in their oxide, which the mixed layer's thickness can miss; the barrier is that of this reacted interface", "at electron barriers under 0.37 eV the Fermi level is inside r²SCAN's own conduction band, whose electrons may hold the barrier up", "in its cell the two crystals have mixed, so the interface isn't abrupt: the barrier there is that of the mixed layer found, and not of the contact's own crystal and face, and the interface energy includes the heat of that reaction, as far as this thin cell and short search let it go", "the search could add or remove atoms at the chemical potentials given, as if from a reservoir, and the interface energy includes what that gained; had the two crystals been their only source, with pure elements left over, the same cells would give 1.04 J/m², or less if those elements reacted in turn"]}, "run_times": ["structure search with the learned potential PET-MAD (103 atoms): 484 s on 16 vCPUs (AMD EPYC).", "r²SCAN relaxation in our DFT code (103 atoms): 295 s on 16 vCPUs (Intel Xeon).", "r²SCAN single point in our DFT code (103 atoms): 529 s on 16 vCPUs (Intel Xeon)."]}